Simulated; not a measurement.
{"formula": "Sr2InSbO6", "space_group": "P2_1/c", "property": "electric field gradients and quadrupole couplings", "method": {"name": "r²SCAN", "program": "dft", "known_error": "In our tests on 74 crystals, 83 quadrupole couplings of various elements lay typically 10% from the measured ones, and within 25% four times in five, though small ones can be far off."}, "notes": ["The gradients are for atoms at rest. Vzz is the tensor's principal value of largest size. A coupling is the size of eQVzz/h, for the isotope's tabulated quadrupole moment Q (Stone, IAEA, INDC(NDS)-0833, 2021). A site's number counts its element's sites in the structure's order.", "Spin–orbit coupling is left out, which can move the gradients at and beside In and Sb. In our tests it moved some heavy elements' by next to nothing, and Bi's in Bi₂Se₃ by over half.", "The remaining notes are on the crystal's structure and ground state.", "The gap in r²SCAN is typically 20 to 30% too narrow, by our tests."], "caution": "The crystal's structure or ground state is in some doubt; see the notes after the results.", "values": {"sites": {"Sr": {"Vzz_1e21_V_per_m2": -4.74, "asymmetry": 0.58, "isotope": "87Sr", "quadrupole_coupling_size_MHz": 35.0, "highest_NQR_line_MHz": 5.67}, "In": {"Vzz_1e21_V_per_m2": 0.87, "asymmetry": 0.25, "isotope": "115In", "quadrupole_coupling_size_MHz": 16.2, "highest_NQR_line_MHz": 2.69}, "Sb": {"Vzz_1e21_V_per_m2": 0.73, "asymmetry": 0.31, "Vzz_axis": "at 50° to its shortest bond (to O)", "isotope": "121Sb", "quadrupole_coupling_size_MHz": 9.64, "highest_NQR_line_MHz": 2.84}, "O1": {"Vzz_1e21_V_per_m2": 10.1, "asymmetry": 0.04, "isotope": "17O", "quadrupole_coupling_size_MHz": 6.26, "highest_NQR_line_MHz": 1.88}, "O2": {"Vzz_1e21_V_per_m2": 10.1, "asymmetry": 0.02, "isotope": "17O", "quadrupole_coupling_size_MHz": 6.23, "highest_NQR_line_MHz": 1.87}, "O3": {"Vzz_1e21_V_per_m2": 10.0, "asymmetry": 0.02, "isotope": "17O", "quadrupole_coupling_size_MHz": 6.21, "highest_NQR_line_MHz": 1.86}}}, "structure": {"cell": {"a": 5.736, "b": 5.754, "c": 9.925, "beta": 125.2}, "sites": [["Sr", "4e", 0.2563, 0.0298, 0.75], ["In", "2a", 0, 0, 0], ["Sb", "2d", 0.5, 0, 0.5], ["O", "4e", 0.1901, 0.016, 0.2604], ["O", "4e", 0.2628, 0.7064, 0.0362], ["O", "4e", 0.3338, 0.2258, 0.038]], "relaxed_in": "r²SCAN", "starting_structure": "a calculated one from the Materials Project"}, "ground_state": {"method": "r²SCAN", "program": "dft", "energy_above_hull_meV_per_atom": 0, "magnetic_order": "none"}, "notes_on_the_results": {"notes": ["By Löwdin's projections, Sb's p orbital along the axis of Vzz holds 0.59 electrons, and the two across it 0.59 each on average. These counts move charge from anions to cations, so they compare only between sites with like neighbours, and to about 0.03 electron. In our tests an imbalance of under 0.2 electron followed the gradient poorly.", "The remaining notes are on the crystal's structure and ground state.", "Learned potentials relaxed some other structures of this formula and put them higher, and DFT didn't calculate them, so one may still be lower."]}, "run_times": {"this_property": ["r²SCAN single point with electric field gradients (20 atoms, 150 k-points): 7 s on 16 vCPUs (AMD EPYC).", "r²SCAN single point (20 atoms, 150 k-points): 11 s on 16 vCPUs (AMD EPYC).", "Together these used 4.8 vCPU-minutes."]}}